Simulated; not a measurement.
{"formula": "Fr2RbEuCl6", "space_group": "R-3m", "property": "relaxed structure and formation energy", "method": {"name": "r²SCAN+rVV10", "program": "dft", "known_error": "On compounds with a large volume per atom in our tests, it missed measured formation enthalpies by 0.06 eV per atom and volumes by 1.7% on average."}, "notes": ["DFT took every step of the relaxation. No distortion of lower symmetry was looked for, except any that an order of spins or orbitals brings, so the crystal may be unstable against one.", "The values with spin–orbit coupling rest on a further run, with no atom moved and the spins started along c. All the others leave it out.", "The hull is built from a list of measured and predicted phases of these elements, in the same method. Most of those were relaxed by a learned potential and then loosely by DFT, which in a few left the potential's cell as it was.", "Nearly all the compounds of Fr from which the hull is built are copies of like elements' compounds, so a missing competing phase is likelier than usual.", "r²SCAN puts Eu's filled 4f levels too high, which narrows the gap of a compound of divalent Eu or closes it, and its volume can be 5% too small. It also binds trivalent Eu too weakly, by about 0.6 eV for each Eu atom beyond its usual error, in our test against measurement.", "Francium has no stable isotope, so this crystal is radioactive.", "Beside the open 4f shell of trivalent Ce, Eu or Yb, the gap in r²SCAN+rVV10 usually opens at the 4f levels, and was 4 to 8 times too narrow in our tests on five oxides.", "r²SCAN+rVV10 can choose the wrong magnetic order, or give one to a crystal that really has none."], "caution": "Some of these results are doubtful; see the notes after them.", "values": {"formation_energy_eV_per_atom": -2.337, "energy_above_hull_meV_per_atom": 32, "band_gap_eV": 0.52, "gap_is_direct": false, "least_direct_gap_eV": 0.59, "density_g_per_cm3": 3.92, "volume_Å3_per_atom": 37.94, "magnetic_order": "ferromagnetic", "kind_of_order_is_decided_in_this_method": false, "net_moment_μB_per_formula_unit": 6.0, "formation_energy_with_spin_orbit_eV_per_atom": -2.343, "band_gap_with_spin_orbit_eV": 0.48, "dimensions_of_bonding": 3, "is_polar": false, "nearest_neighbours_Å": {"Eu–Cl": 2.67, "Rb–Cl": 3.1, "Fr–Cl": 3.7}, "neighbours": {"Fr": "9 Cl (3 at 3.70 and 6 at 3.93 Å)", "Rb": "6 Cl at 3.10 Å [RbCl₆ octahedron, angles 81 to 99°]", "Eu": "6 Cl at 2.67 Å [EuCl₆ octahedron]", "Cl": "1 Eu at 2.67 Å, 1 Rb at 3.10 Å and 3 Fr (1 at 3.70 and 2 at 3.93 Å)"}, "lowest_mixture_of_other_formulas": [{"formula": "Fr3EuCl6", "space_group": "C2/c", "share_of_atoms": 0.5, "formation_energy_eV_per_atom": -2.365, "structure_is_by_analogy": true}, {"formula": "Rb2EuCl5", "space_group": "Pnma", "share_of_atoms": 0.4, "formation_energy_eV_per_atom": -2.4, "structure_is_from": "the Materials Project"}, {"formula": "FrCl", "space_group": "Pm-3m", "share_of_atoms": 0.1, "formation_energy_eV_per_atom": -2.266, "structure_is_by_analogy": true}], "energy_above_that_mixture_meV_per_atom": 32}, "structure": {"cell": {"a": 7.855, "c": 21.298}, "sites": [["Fr", "6c", 0, 0, 0.2326], ["Rb", "3a", 0, 0, 0], ["Eu", "3b", 0, 0, 0.5], ["Cl", "18h", 0.1632, 0.8368, 0.5698]], "relaxed_in": "r²SCAN+rVV10", "before_relaxation": {"source": "a guess, made by putting other elements into another crystal's structure, with its cell estimated from like compounds, by learned potentials and a fit to DFT's volumes", "space_group": "Fm-3m", "cell": {"a": 11.664}, "sites": [["Fr", "8c", 0.25, 0.25, 0.25], ["Rb", "4a", 0, 0, 0], ["Eu", "4b", 0.5, 0.5, 0.5], ["Cl", "24e", 0.2675, 0, 0]]}}, "notes_on_the_results": {"notes": ["The crystal's relaxation began in space group Fm-3m with 10 atoms in the primitive cell, and didn't keep that symmetry.", "The formation energy is relative to bcc Fr (a calculated form, as the solid has never been made), bcc Rb, distorted bcc Eu (antiferromagnetic in r²SCAN+rVV10) and Cl₂ molecules.", "Another structure of this formula, one built by analogy with a form of Cs₂RbSmCl₆, in space group Fm-3m, lies 1 meV per atom above the crystal, which counts as a tie, and has nearly the same volume.", "Its Eu has a moment of about 6 μB, which marks it as trivalent, or nearly so. The real trivalent ion has no moment in its ground state, since its orbital moment, which is left out here, cancels its spin. r²SCAN+rVV10 also puts its one empty majority-spin 4f level at or just above the Fermi level, which closes any real gap or makes it far too narrow.", "The magnetic order is undecided, since the lowest states are too close to rank with confidence. The spins lie 7.9 Å or more apart and hardly couple, so they would be paramagnetic at all but the lowest temperatures.", "The gap depends on the order: in r²SCAN+rVV10 and on the same k-points, another state, with opposed spins and no net moment, has a gap that is 0.08 eV wider.", "The starting structure's symmetry leaves electrons in a partly filled degenerate level, so strains that split it were tried too, and led to this state.", "Spin–orbit coupling, which the search of orders leaves out, splits an f shell's levels by itself, so the real crystal may gain nothing by distorting.", "The band gap is indirect, from Γ to the zone-boundary point k = (0, 0, 1.5). Both edges of the gap belong to the majority spin. The least direct gap within one spin lies at the zone-boundary point k = (0, 0, 1.5). Here k is in the reciprocal axes of the conventional cell."]}, "run_times": {"relaxation_and_ground_state": ["r²SCAN+rVV10 single point, 10 runs (10 atoms, spin-polarised): from 40 s (3×3×3 k-mesh, light settings) to 99 s (3×3×3 k-mesh) on 4 vCPUs, summing to 8.8 min.", "r²SCAN+rVV10 single point, 6 runs (20 atoms, spin-polarised): from 37 s (25 k-points, light settings) to 2.3 min (32 k-points, light settings) on 16 vCPUs (Intel Xeon), summing to 9.4 min.", "r²SCAN+rVV10 relaxation, 6 runs (spin-polarised): from 47 s (10 atoms, 4×4×4 k-mesh, 2 steps) to 7.8 min (20 atoms, 64 k-points, 5 steps) on 16 vCPUs, summing to 20 min.", "r²SCAN+rVV10 single point with band energies, 3 runs (10 atoms, spin-polarised): from 28 s (50 k-points, bands at 11 k-points) to 54 s (100 k-points, bands at 60 k-points) on 16 vCPUs (Intel Xeon), summing to 1.9 min.", "r²SCAN+rVV10+SOC single point with band energies (10 atoms, 50 k-points, bands at 11 k-points): 2.2 min on 16 vCPUs (Intel Xeon).", "Together these used 9.4 vCPU-hours."]}}